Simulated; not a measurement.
{"material": "amorphous C₃₅B₃₀N₁₉Si₁₆ at 2.620 g/cm³", "nominal_atomic_percent": {"B": 30.0, "C": 35.0, "N": 19.0, "Si": 16.0}, "how_its_cells_were_made": "Learned potentials (NEPs) cooled 6 melts of about 100 atoms (starting temperature 3800 to 4500 K) at 8.4 to 160 K/ps, at the stated density. Of several coolings of each, the amorphous one of lowest energy was annealed by the learned potential PET-MAD. The amorphous ones were 6 from NEP89. VASP, in r²SCAN+rVV10 without spin, then relaxed each glass's atoms at 0 K. Springs hindered gas molecules from forming while it was hot. The density is an input. So fast a quench leaves far more dangling bonds than a real film has, and the composition may really crystallise or unmix.", "cell": "Number 1 of 6. One cell's values scatter about the glass's.", "atoms_in_the_cell": {"B": 29, "C": 34, "N": 19, "Si": 16}, "structure": {"method": "A learned potential's quench, last relaxed in r²SCAN+rVV10 by our DFT code.", "cubic_cell_side_angstrom": 9.694, "positions_angstrom": {"B": [[3.43, 5.52, 3.02], [2.4, 7.99, 9.5], [2.79, 3.13, 4.33], [4.03, 3.25, 0.59], [6.69, 9.4, 8.89], [4.46, 1.97, 4.83], [2.53, 0.35, 4.76], [8.57, 9.3, 8.83], [6.7, 7.45, 2.34], [4.87, 6.21, 2.75], [5.22, 3.72, 3.67], [3.33, 0.86, 0.09], [9.67, 7.94, 0.4], [7.05, 7.42, 7.89], [3.12, 4.96, 6.32], [3.62, 1.4, 2.55], [4.95, 4.57, 2.08], [4.62, 5.42, 4.28], [6.93, 1.27, 8.29], [8.52, 5.62, 6.28], [8.9, 4.74, 8.49], [4.96, 9.07, 1.3], [2.88, 5.56, 9.14], [8.7, 5.61, 1.08], [9.69, 1.22, 1.02], [6.99, 2.77, 4.92], [3.93, 4.1, 7.96], [8.5, 1.58, 3.15], [3.96, 6.83, 7.01]], "C": [[8.9, 9.53, 0.73], [7.11, 4.09, 5.71], [0.22, 9.17, 7.93], [6.87, 7.45, 0.77], [2.87, 5.9, 7.62], [4.19, 1.02, 7.12], [0.79, 7.98, 8.77], [7.83, 5.38, 9.45], [8.43, 2.33, 4.49], [2.33, 3.71, 5.75], [4.87, 0.48, 2.49], [3.11, 4.03, 9.31], [5.91, 5.1, 3.32], [3.4, 3.31, 6.71], [5.79, 2.24, 4.06], [3.72, 4.1, 3.52], [9.68, 5.14, 7.23], [9.31, 3.61, 4.59], [3.25, 2.01, 1.17], [4.5, 8.02, 7.83], [3.47, 8.75, 8.6], [5.87, 8.38, 7.95], [4.07, 6.03, 5.6], [8.31, 4.77, 4.98], [7.41, 6.73, 6.51], [6.03, 1.19, 2.97], [7.25, 6.77, 9.33], [7.33, 0.81, 2.54], [3.64, 9.09, 0.41], [6.47, 8.93, 0.71], [3.08, 1.65, 4.0], [4.18, 2.15, 6.35], [7.57, 9.65, 1.44], [3.17, 0.63, 8.18]], "N": [[9.58, 1.94, 2.28], [3.11, 8.74, 4.35], [7.35, 2.51, 8.95], [5.34, 3.78, 0.94], [2.54, 6.56, 0.39], [9.65, 6.72, 1.24], [5.85, 8.88, 5.08], [0.6, 2.03, 9.62], [7.6, 7.27, 3.47], [8.51, 4.75, 2.23], [1.52, 0.39, 5.78], [9.66, 2.14, 7.06], [5.39, 4.51, 8.01], [1.18, 7.3, 5.84], [6.98, 1.14, 6.8], [8.63, 9.19, 5.33], [1.3, 4.27, 1.68], [2.17, 6.29, 3.25], [5.24, 7.62, 2.61]], "Si": [[6.13, 5.24, 6.61], [2.5, 7.14, 4.73], [7.68, 5.53, 3.48], [5.66, 9.69, 6.61], [4.74, 8.82, 3.77], [6.47, 4.03, 9.32], [1.49, 6.04, 1.68], [0.57, 3.66, 6.18], [8.44, 1.17, 5.9], [1.36, 0.89, 7.49], [1.87, 3.09, 0.55], [1.16, 6.56, 7.46], [7.37, 8.0, 5.06], [0.07, 3.66, 2.72], [0.41, 8.8, 6.08], [9.04, 2.79, 8.66]]}}, "density": {"method": "It's an input.", "g_per_cm3": 2.62}, "pressure": {"method": "The static pressure at that density, in r²SCAN+rVV10 by our DFT code.", "known_error": "It was within 1.5 GPa of VASP's in 19 films. It depends on the quench, and isn't a prediction of a deposited film's stress.", "gpa": 0.0}, "thermal_conductivity": {"method": "Calculated by the harmonic theory of Allen and Feldman, in r²SCAN+rVV10 without spin, by our plane-wave PAW DFT code. That relaxed the cell's atoms again at its volume, to 0.003 eV/Å, and found its force constants by perturbation theory, at 500 eV and the k-point (¼, ¼, ¼). They were interpolated to 4×4×4 wavevectors. The long-ranged forces of the Born charges are left out in this cell, and the levels there are smeared by 0.05 eV. A mode's diffusivity sums its couplings to the others by the heat flux, and we gave that sum's delta function a Gaussian's standard deviation of 2.2 meV, which is four spacings of the lower half of the modes. The modes have Bose–Einstein statistics, and the structure is frozen at every temperature. Anharmonicity, the long free paths of sound waves, any electrons' heat and a film's interfaces are left out.", "known_error": "It failed its check, and can read far too low. For 17 films of silicon nitride, silicon and carbon at room temperature, it gave a median 0.7 of the measured value, and 0.4 to 1.0 for eight in ten. It told them apart no better than one constant does. Hydrogenated silicon came out at a third of the measured value, and a bulk diamond-like carbon at under a tenth. Three carbon films read 0.8 to 1.5 at room temperature, and 0.4 to 0.9 at 100 K.", "cautions": ["Some of these results are doubtful; see the notes after them."], "at_300_k_w_per_m_k": 1.4, "along_x_y_and_z_at_300_k_w_per_m_k": [1.26, 1.44, 1.5], "by_temperature_w_per_m_k": {"100 K": 0.449, "150 K": 0.763, "200 K": 1.03, "250 K": 1.24, "300 K": 1.4, "400 K": 1.63, "500 K": 1.76, "600 K": 1.85}, "notes_on_the_results": {"cautions": ["In this cell, halving or doubling the Gaussian changes the value at 100 K by 20%.", "Its response to a field was very uneven, or off by over 10% by the program's estimate, so it was run again without the field."]}}, "run_times": ["r²SCAN+rVV10 relaxation, perturbation theory with a field and Allen–Feldman sums in our DFT code (98 atoms): 451 s on 16 vCPUs (AMD EPYC).", "r²SCAN+rVV10 relaxation, perturbation theory and Allen–Feldman sums in our DFT code (98 atoms): 298 s on 16 vCPUs (AMD EPYC)."]}